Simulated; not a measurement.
{"formula": "DyNi4B", "space_group": "P6/mmm", "property": "orbital make-up of the electronic states", "method": {"name": "r²SCAN, with Löwdin's projections of the states", "program": "our DFT code", "known_error": "In our tests on 61 crystals, our DFT code and VASP agreed within 0.05 eV on a centre and 1 point on a share nine times in ten, but another choice of orbitals often changes a share by 10 to 60% of itself, and typically moves a centre by 0.1 eV, or by 0.3 for an early metal's d and 0.7 for a metal's p."}, "notes": ["Our DFT code projects the states on free atoms' orbitals, made orthogonal by Löwdin's method, and our own script averages over energy, so counts and shares are approximate.", "A shell's centre is the mean energy of the middle 80% of its filled states, over all its element's atoms, and its marks are the means around their 10% and 90% points. Its count includes its share of the bonds, so a formally empty shell has one too.", "Energies are from the Fermi level, and states are counted down to −12 eV, or −17 for Dy 5d and B 2p. A shell may have gaps between its marks, so its centre is a mean and needn't be a level. Weight in a distant band can pull a mark far out, and the centre too.", "Densities of states are of both spins, and are converged to about 5%, except beside narrow peaks and in dips. Those at the Fermi level are averaged over about 0.1 eV, so beside a steep edge they take in its tail.", "The rest of the states lies in shells that aren't named, such as most elements' outer s, or in no orbital, as between the atoms. Most metals' empty p shells aren't projected on, so their neighbours' counts and shares take in part of that weight.", "The d shell of Dy is wide enough to take in part of the neighbours' states, so its weight in the filled states and at the Fermi level can be too high.", "The remaining notes are on the crystal's structure and ground state.", "Dy is calculated as trivalent, with its 4f electrons held in the core, so their moment and levels are left out. Its PAW file is pslibrary's, regenerated with an added f projector that was set by agreement with VASP."], "structure": {"cell": {"a": 4.93, "c": 6.88}, "sites": [["Dy", "1a", 0, 0, 0], ["Dy", "1b", 0, 0, 0.5], ["Ni", "2c", "1/3", "2/3", 0], ["Ni", "6i", 0.5, 0, 0.2915], ["B", "2d", "1/3", "2/3", 0.5]], "relaxed_in": "r²SCAN", "starting_structure": "a calculated one from the Materials Project"}, "values": {"filled_shells": {"Dy 5d": {"electrons_per_atom": 2.3, "centre_eV": -3.05, "lower_mark_eV": -6.6, "upper_mark_eV": -0.9}, "Ni 3d": {"electrons_per_atom": 8.8, "centre_eV": -2.17, "lower_mark_eV": -4.0, "upper_mark_eV": -0.7}, "B 2p": {"electrons_per_atom": 2.7, "centre_eV": -4.55, "lower_mark_eV": -6.8, "upper_mark_eV": -1.5}}, "states_at_the_fermi_level_per_eV_per_atom": 0.37, "mean_states_per_eV_per_atom_in_ranges_from_the_fermi_level": {"−1.5 to 0 eV": 1.32, "−0.3 to 0 eV": 0.38, "0 to 0.3 eV": 0.44, "0 to 1.5 eV": 0.52}, "shares_at_the_fermi_level_percent": {"Ni 3d": 62, "Dy 5d": 13, "B 2p": 10, "the rest": 16}, "states_at_the_fermi_level_per_eV_per_atom_of_its_element": {"Dy 5d": 0.28, "Ni 3d": 0.34, "B 2p": 0.22}}, "ground_state": {"method": "r²SCAN", "program": "our DFT code", "energy_above_hull_meV_per_atom": 0, "magnetic_order_without_4f_moments": "none"}, "notes_on_the_results": {"notes": ["Within 1.5 eV of the Fermi level the density of states, per eV and atom and averaged over about 0.1 eV, is highest (2.18) at the lower end of that range. Within 1.5 eV of the Fermi level it is lowest (0.36) at +0.80 eV."]}, "run_times": {"this_property": ["Our DFT code, r²SCAN single point with density of states (12 atoms, 320 k-points, 2,250-point k-mesh for the density of states): 18 s on 16 vCPUs (AMD EPYC)."]}}